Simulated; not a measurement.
{"formula": "Sr3SbBO3", "space_group": "P6_3/mmc", "property": "point defect", "of": {"defect": "Sb on O's site"}, "method": {"name": "r²SCAN supercell at one k-point, searched from several starting structures in PBEsol, relaxed in VASP, given its energies by single points in our DFT code, corrected for its size, and set against HSE06's band edges", "program": "VASP 6.6.1 for the supercells' structures, with our DFT code for their energies, our DFT code for the band edges and the permittivity, and pydefect 0.10.1 for the correction", "known_error": "This sort of defect wasn't checked systematically, but donors' levels deeper than 0.1 eV were 0.4 eV from measured ones on average, and anion vacancies' 0.6 eV; formation energies were 0.5 eV off for Schottky and Frenkel pairs, nearly all in halides, and a like calculation of neutral oxygen vacancies was 0.8 eV off. All those tests but the oxygen vacancies' had VASP's energies for the supercells, and not our DFT code's. The cells weren't relaxed again in our DFT code, which would usually change the energies only slightly. A capture's relaxation and emission peak are more sensitive to that."}, "notes": ["Charges from +3 to −1 were calculated, in a supercell of 64 atoms whose images lie 10.7 Å apart. There, at one mean-value k-point, away from Γ, VASP relaxed 15 defect structures with PBEsol, and then, with r²SCAN, the best at each charge that the defect held. A relaxation stops, often at its first step in the second functional, once it is predicted to gain under 4 meV more in the first or 8 meV in the second, and that gain is counted. One that runs out of steps may have up to 50 meV left. The size correction (after Kumagai and Oba) uses a static permittivity of 10.4 to 11.3 by axis.", "The remaining notes are on the crystal's structure and ground state.", "The gap in r²SCAN is typically 20 to 30% too narrow, by our tests.", "With spin–orbit coupling a gap in r²SCAN is usually too narrow, so it needn't be nearer the real one than the gap without."], "caution": "Some of these results are doubtful; see the notes after them.", "structure": {"cell": {"a": 5.344, "c": 13.673}, "sites": [["Sr", "2b", 0, 0, 0.25], ["Sr", "4f", "1/3", "2/3", 0.6112], ["Sb", "2a", 0, 0, 0], ["B", "2c", "1/3", "2/3", 0.25], ["O", "6h", 0.4829, 0.9658, 0.25]], "relaxed_in": "r²SCAN", "starting_structure": "a calculated one, made by putting other elements into a structure from the Materials Project or the Crystallography Open Database and relaxing it with the learned potential PET-OMat"}, "values": {"host_band_gap_eV": 2.93, "stable_charges": null, "transition_levels": [{"charges": "+3/+2", "above_valence_band_eV": null, "below_conduction_band_eV": null}, {"charges": "+2/+1", "above_valence_band_eV": null, "below_conduction_band_eV": null}, {"charges": "+1/0", "above_valence_band_eV": 1.77, "below_conduction_band_eV": 1.16}, {"charges": "0/-1", "above_valence_band_eV": 1.9, "below_conduction_band_eV": 1.02}], "formation_energy_with_fermi_level_at_valence_band_top_eV": {"+3": null, "+2": 1.45, "+1": 2.1, "0": 3.87, "-1": 5.77}, "formation_energy_with_fermi_level_in_mid_gap_eV": 3.56, "growth_for_these_energies": {"favours_the_defect": "most", "chemical_potentials_from_elements_at_0_K_eV": {"Sb": -0.14, "O": -4.57}, "in_equilibrium_with": ["solid SrB₆ from the Materials Project", "solid SrSb (structure by analogy)", "solid Sr₂Sb₃ from the Materials Project"]}, "opposite_growth": {"chemical_potentials_from_elements_at_0_K_eV": {"Sb": -2.37, "O": -5.09}, "in_equilibrium_with": ["solid SrB₆ from the Materials Project", "solid Sr₃(BO₃)₂ from the Materials Project", "solid SrO from the Materials Project"], "adds_to_formation_energy_eV": 1.7}, "unpaired_electrons": {"+3": null, "+2": 1, "+1": 0, "0": 1, "-1": 0}, "capture_of_a_carrier": {"charge_before": -1, "captures": "hole", "zero_phonon_line_eV": 1.9, "relaxation_energy_eV": 0.5, "mean_phonon_energy_meV": 35, "huang_rhys_factor": null, "classical_barrier_to_nonradiative_capture_eV": null, "emission_peak_if_radiative_eV": 1.41, "emission_width_at_300_K_eV": 0.4}}, "ground_state": {"method": "r²SCAN", "program": "our DFT code", "energy_above_hull_meV_per_atom": 0, "magnetic_order": "none"}, "notes_on_the_results": {"notes": ["Aligned by the mean electrostatic potential, HSE06's valence-band top lies 0.24 eV below r²SCAN's, and its conduction-band bottom 0.12 eV above r²SCAN's, whose gap is 2.57 eV with the supercell's settings. These values leave out spin–orbit coupling, which narrows the ground state's gap by 0.15 eV. Unless it is said below, a deep level stays put while those edges move, so its depth changes by that edge's shift.", "The formation energies and levels are from single points in our DFT code with r²SCAN, at the same k-point, on the structures that VASP relaxed: the perfect cell's and the defect's at charges of +3, +2, +1, 0 and −1. The elements' energies are our DFT code's too, as the chemical potentials are. The structures, the spins, the orbitals that decide which states count and the relaxation that follows a capture are VASP's. So are r²SCAN's own gap and band edges above, and the energy by which the perfect crystal traps a carrier, which therefore compares only roughly with the energies here.", "At a charge of −1, it has 1 B at 2.15 Å and 1 Sr at 2.94 Å, where O had 1 B at 1.38 Å and 1 Sr at 2.55 Å, and lies 1.9 Å off the site. At a charge of 0, with one unpaired electron and 70% of the atoms' spin on three Sb, it has 1 B at 2.18 Å and 2 Sr at 2.98 to 3.14 Å, where O had 1 B at 1.38 Å and 1 Sr at 2.55 Å, and lies 2.0 Å off the site. At a charge of +1, it has 1 B at 2.25 Å and 2 Sr at 2.97 to 3.02 Å, where O had 1 B at 1.38 Å and 1 Sr at 2.55 Å, and lies 2.3 Å off the site. At a charge of +2, with one unpaired electron and 64% of the atoms' spin on three Sb, it has 1 B at 2.27 Å and 2 Sr at 3.01 to 3.05 Å, where O had 1 B at 1.38 Å and 1 Sr at 2.55 Å, and lies 2.4 Å off the site. At a charge of +3, it has 1 B at 2.31 Å and 2 Sr at 3.04 to 3.10 Å, where O had 1 B at 1.38 Å and 1 Sr at 2.55 Å, and lies 2.5 Å off the site.", "At a charge of −1 the defect can capture a hole from the valence-band top, which frees 1.90 eV. The atoms then move, by 4.5 amu^½ Å in mass-weighted distance, and give 0.50 eV to phonons, so the emission peaks at 1.41 eV. Of that relaxation, 0.15 eV is the correction for the cell's size, mostly for the ions' polarisation beyond it. The motion and its forces are only those within the cell. By the forces that set off that motion, the phonons' mean energy is 35 meV. That makes the band 0.31 eV wide at half its height in the cold, and 0.40 eV at 300 K. The classical barrier to capture and the Huang–Rhys factor are too sensitive to the small forces that were left on the initial structure to be given. Any error in HSE06's gap passes into these energies. Stiff modes rule the phonons' mean energy, so a Huang–Rhys factor made from it would be a lower bound. The hole is taken from its band's edge, though by this method it first traps itself in this crystal, by 0.32 eV, which would lower the zero-phonon line by as much. In our tests in GaN, this method's emission peaks were 0.15 to 0.9 eV too low.", "O₂ is taken as no richer than at 1000 K and 1 bar, and all else is at 0 K. The supercell's shape and volume were held, and the strain around this Sb reaches its images, so the formation energies may be too high or too low.", "The size correction reaches 1.8 eV, so the energy at a charge of +3 is less sure. By this method, the last hole at a charge of +3 is bound hardly more deeply, if at all, than one that traps itself in the perfect crystal, which gains 0.32 eV with its self-interaction avoided. So it may belong or pass to the host, and that charge may not be stable. The charge 0 is stable by only 0.07 eV, which is within this method's error, so it may not be stable at all. At a charge of 0, +1, +2 and +3 it has moved so far that it is really an interstitial beside a vacancy. Only the nearest neighbours are listed, so longer bonds may be left out. HSE06 often makes so wide a gap too narrow, by a few tenths of an eV or, in the widest, by over 2 eV, so levels may lie further from one edge or both than is given, and one just inside the true gap may be missed. The edges' error also passes into the formation energies of charged states, and of those with a shallow or localised carrier.", "With two or more holes, this defect may have a lower structure than the search found, since the atoms around it can then bond or move in more ways than were tried. So the values that this is likeliest to change aren't given, and the others are for the structures that were found."]}, "run_times": {"this_property": ["Our DFT code, r²SCAN single point, 7 runs: from 6 s (16 atoms, 50 k-points) to 73 s (64 atoms, 1 k-point, spin-polarised, charged cell) on 4 vCPUs, summing to 4.4 min.", "Our DFT code, HSE06 single point with band energies (16 atoms, 50 k-points, bands at 3 k-points): 56 s on 16 vCPUs (AMD EPYC).", "Our DFT code, r²SCAN single point with band energies (16 atoms, 108 k-points, bands at 4 k-points): 11 s on 4 vCPUs (Intel Xeon Platinum 8375C).", "Our DFT code, r²SCAN DFPT Γ-point phonons, permittivity and Born charges with their ground state (16 atoms, 50 k-points, further k-points of its own for the field's response): 5.2 min on 4 vCPUs (Intel Xeon Platinum 8175M).", "pydefect, finite-size charge corrections, 17 runs: 2 to 3 s each on 4 vCPUs (AMD EPYC), summing to 37 s.", "Its runs, timed or not, include those on the perfect crystal, and any on an element, but not those behind its hull of competing phases."]}}